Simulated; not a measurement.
{"formula": "Ta3WRu2", "space_group": "Imma", "property": "relaxed structure and formation energy", "method": {"name": "r²SCAN", "program": "dft", "known_error": "On alloys and other crystals with few anions or none in our tests, it missed measured formation enthalpies by 0.05 eV per atom and volumes by 1.5% on average. Its competing phases and elements may have used any of our builds. Put on one zero, their energies agreed within 0.13 meV per atom in nine of ten, but about one magnetic run in fifty ended in another state."}, "notes": ["A learned potential took the relaxation's first steps, and DFT finished it. No distortion of lower symmetry was looked for, except any that an order of spins or orbitals brings, so the crystal may be unstable against one.", "The values with spin–orbit coupling rest on a further run, with no atom moved. All the others leave it out.", "The hull is built from a list of measured and predicted phases of these elements, in the same method. Most of those were relaxed by a learned potential and then loosely by DFT, which in a few left the potential's cell as it was.", "In our tests the cohesive energies of 22 transition metals missed by 0.4 eV per atom on average, and a compound carries its elements' errors in proportion.", "The states at the Fermi level are averaged over about 0.1 eV.", "A label such as Ta1 counts that element's sites, in the structure's order.", "The formation energy is relative to bcc Ta, bcc W and hcp Ru.", "Our list of phases has no other structure of this formula, so none was compared."], "structure": {"cell": {"a": 4.478, "b": 6.386, "c": 13.46}, "sites": [["Ta", "4a", 0, 0, 0], ["Ta", "8h", 0, 0.0026, 0.3325], ["W", "4e", 0, 0.25, 0.1645], ["Ru", "4e", 0, 0.25, 0.5036], ["Ru", "4e", 0, 0.25, 0.8334]], "relaxed_in": "r²SCAN", "before_relaxation": {"source": "a guess, made by putting other elements into another crystal's structure, and relaxing or resizing it with learned potentials", "space_group": "Imma", "cell": {"a": 4.487, "b": 6.376, "c": 13.502}, "sites": [["Ta", "4a", 0, 0, 0], ["Ta", "8h", 0, 0.0059, 0.3318], ["W", "4e", 0, 0.25, 0.1647], ["Ru", "4e", 0, 0.25, 0.5046], ["Ru", "4e", 0, 0.25, 0.833]]}}, "values": {"formation_energy_eV_per_atom": -0.352, "energy_above_hull_meV_per_atom": 9, "cohesive_energy_eV_per_atom": 7.76, "band_gap_eV": 0.0, "states_at_fermi_level_per_eV_per_atom": 0.55, "unenhanced_sommerfeld_coefficient_mJ_per_K2_per_mol_of_atoms": 1.3, "density_g_per_cm3": 16.03, "volume_Å3_per_atom": 16.04, "magnetic_order": "none", "formation_energy_with_spin_orbit_eV_per_atom": -0.356, "band_gap_with_spin_orbit_eV": 0.0, "states_at_fermi_level_with_spin_orbit_per_eV_per_atom": 0.55, "dimensions_of_bonding": 3, "is_polar": false, "nearest_neighbours_Å": {"Ta–Ru": 2.73, "Ta–W": 2.73}, "neighbours": {"Ta1": "2 W at 2.73 Å, 6 Ru at 2.75 Å and 6 Ta (4 at 3.18 and 2 at 3.19 Å)", "Ta2": "5 Ru at 2.73 to 2.79 Å, 3 W (2 at 2.74 and 1 at 2.76 Å) and 6 Ta at 3.15 to 3.23 Å", "W": "8 Ta (2 at 2.73, 4 at 2.74 and 2 at 2.76 Å), 4 Ru (2 at 3.18 and 2 at 3.19 Å) and 2 W at 3.21 Å", "Ru1": "8 Ta (2 at 2.73, 4 at 2.75 and 2 at 2.79 Å), 4 Ru (2 at 3.14 and 2 at 3.19 Å) and 2 W at 3.18 Å", "Ru2": "8 Ta (4 at 2.75 and 4 at 2.76 Å), 4 Ru (2 at 3.14 and 2 at 3.17 Å) and 2 W at 3.19 Å"}, "lowest_mixture_of_other_formulas": [{"formula": "Ta2WRu", "space_group": "P4/mmm", "share_of_atoms": 0.667, "formation_energy_eV_per_atom": -0.327, "structure_is_from": "OQMD"}, {"formula": "TaRu", "space_group": "P2/m", "share_of_atoms": 0.333, "formation_energy_eV_per_atom": -0.429, "structure_is_from": "our own calculations"}], "energy_above_that_mixture_meV_per_atom": 9}, "notes_on_the_results": {"notes": ["The relaxed crystal is itself among the listed phases, one built by analogy with a form of Ta₃Nb₂W.", "No lower state came from starting with parallel or opposed spins. The first, coarse run had moments, which died in the relaxation."]}, "run_times": {"relaxation_and_ground_state": ["The learned potential PET-MAD, first guess at the structure, which DFT may not use (12 atoms): 10 s on 4 vCPUs (Intel Xeon).", "r²SCAN single point, 8 runs (12 atoms): from 12 s (200 k-points, light settings) to 34 s (200 k-points, spin-polarised, light settings) on 4 vCPUs (AMD EPYC), summing to 3.6 min.", "r²SCAN single point, 3 runs: from 12 s (12 atoms, 480 k-points) to 29 s (24 atoms, 100 k-points, spin-polarised, light settings) on 16 vCPUs (AMD EPYC), summing to 62 s.", "r²SCAN relaxation, 2 runs (12 atoms, 192 k-points, spin-polarised, 7 steps): 31 s each on 16 vCPUs (AMD EPYC).", "r²SCAN single point with band energies (12 atoms, 240 k-points, bands at 220 k-points): 9 s on 16 vCPUs (AMD EPYC).", "r²SCAN single point with density of states (12 atoms, 135 k-points, 1,080-point k-mesh for the density of states): 15 s on 16 vCPUs (AMD EPYC).", "r²SCAN+SOC single point with density of states (12 atoms, 135 k-points, 1,080-point k-mesh for the density of states): 42 s on 16 vCPUs (AMD EPYC).", "Together these used 66 vCPU-minutes."]}}